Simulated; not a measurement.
{"formula": "WMo2Al", "space_group": "P4_2/mmc", "property": "relaxed structure and formation energy", "method": {"name": "r²SCAN", "program": "dft", "known_error": "On alloys and other crystals with few anions or none in our tests, it missed measured formation enthalpies by 0.05 eV per atom and volumes by 1.5% on average. Its competing phases and elements may have used any of our builds. Put on one zero, their energies agreed within 0.13 meV per atom in nine of ten, but about one magnetic run in fifty ended in another state."}, "notes": ["A learned potential took the relaxation's first steps, and DFT finished it. No distortion of lower symmetry was looked for, except any that an order of spins or orbitals brings, so the crystal may be unstable against one.", "The values with spin–orbit coupling rest on a further run, with no atom moved. All the others leave it out.", "The hull is built from a list of measured and predicted phases of these elements, in the same method. Most of those were relaxed by a learned potential and then loosely by DFT, which in a few left the potential's cell as it was.", "In our tests the cohesive energies of 22 transition metals missed by 0.4 eV per atom on average, and a compound carries its elements' errors in proportion.", "The states at the Fermi level are averaged over about 0.1 eV.", "The formation energy is relative to bcc W, bcc Mo and fcc Al."], "values": {"formation_energy_eV_per_atom": -0.198, "energy_above_hull_meV_per_atom": 10, "cohesive_energy_eV_per_atom": 5.9, "band_gap_eV": 0.0, "states_at_fermi_level_per_eV_per_atom": 0.43, "unenhanced_sommerfeld_coefficient_mJ_per_K2_per_mol_of_atoms": 1.0, "density_g_per_cm3": 10.99, "volume_Å3_per_atom": 15.21, "magnetic_order": "none", "formation_energy_with_spin_orbit_eV_per_atom": -0.188, "band_gap_with_spin_orbit_eV": 0.0, "states_at_fermi_level_with_spin_orbit_per_eV_per_atom": 0.43, "dimensions_of_bonding": 3, "is_polar": false, "nearest_neighbours_Å": {"Mo–Mo": 2.46, "W–W": 2.5, "Mo–Al": 2.76}, "neighbours": {"W": "2 W at 2.50 Å (180° apart), 4 Al at 2.77 Å and 8 Mo at 3.03 Å", "Mo": "6 Mo (1 at 2.46, 1 at 2.47 and 4 at 3.05 Å), 4 Al (2 at 2.76 and 2 at 2.79 Å) and 4 W at 3.03 Å", "Al": "8 Mo (4 at 2.76 and 4 at 2.79 Å) and 4 W at 2.77 Å [icosahedron]"}, "lowest_mixture_of_other_formulas": [{"formula": "Mo3Al", "space_group": "Pm-3n", "share_of_atoms": 0.619, "formation_energy_eV_per_atom": -0.257, "structure_is_from": "the Materials Project"}, {"formula": "W", "share_of_atoms": 0.25}, {"formula": "Mo3Al8", "space_group": "C2/m", "share_of_atoms": 0.131, "formation_energy_eV_per_atom": -0.372, "structure_is_from": "the Materials Project"}], "energy_above_that_mixture_meV_per_atom": 10}, "structure": {"cell": {"a": 4.933, "c": 4.998}, "sites": [["W", "2e", 0, 0, 0.25], ["Mo", "4k", 0.2495, 0.5, 0.5], ["Al", "2c", 0, 0.5, 0]], "relaxed_in": "r²SCAN", "before_relaxation": {"source": "a calculated one from the Open Quantum Materials Database", "space_group": "P4_2/mmc", "cell": {"a": 4.966, "c": 5.023}, "sites": [["W", "2e", 0, 0, 0.25], ["Mo", "4k", 0.2499, 0.5, 0.5], ["Al", "2c", 0, 0.5, 0]]}}, "notes_on_the_results": {"notes": ["Another structure of this formula, one from OQMD in space group Ama2, lies 1 meV per atom below the crystal, which counts as a tie, and has nearly the same volume.", "No lower state came from starting with parallel spins."]}, "run_times": {"relaxation_and_ground_state": ["The learned potential PET-MAD, first guess at the structure, which DFT may not use (8 atoms): 15 s on 4 vCPUs (Intel Xeon).", "r²SCAN single point, 5 runs (8 atoms): from 8 s (250 k-points, light settings) to 16 s (686 k-points) on 4 vCPUs (Intel Xeon), summing to 66 s.", "r²SCAN relaxation (8 atoms, 320 k-points, 6 steps): 22 s on 4 vCPUs (Intel Xeon).", "r²SCAN relaxation (8 atoms, 686 k-points, 5 steps): 5 s on 16 vCPUs (AMD EPYC).", "r²SCAN single point with band energies (8 atoms, 360 k-points, bands at 186 k-points): 19 s on 4 vCPUs (Intel Xeon).", "r²SCAN single point with density of states (8 atoms, 216 k-points, 1,728-point k-mesh for the density of states): 30 s on 4 vCPUs (Intel Xeon).", "r²SCAN+SOC single point with density of states (8 atoms, 216 k-points, 1,728-point k-mesh for the density of states): 9 s on 16 vCPUs (AMD EPYC).", "Together these used 14 vCPU-minutes."]}}